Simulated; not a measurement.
{"formula": "Sr3Ca2YTe6", "space_group": "C2/m", "property": "plasma frequency and Fermi velocity", "method": {"name": "r²SCAN+rVV10", "program": "The DFT code and BoltzTraP2 26.3.1", "known_error": "In our tests on 28 metals, its plasma frequencies missed the measured ones by 13% in the median and were mostly too high, most of all in the magnets Fe and FeSn, at 1.7 and 2.6 times the measured."}, "notes": ["BoltzTraP2 interpolated the bands from 384 irreducible k-points. The sums over the Fermi surface are at 300 K, without spin–orbit coupling. The plasma frequency is Drude's, unscreened. All electrons are taken to have one mean free path λ, which isn't calculated. Correlations that make electrons heavier are left out."], "values": {"plasma_frequency_eV": 2.36, "rms_fermi_velocity_1e5_m_per_s": 5.58, "resistivity_times_mean_free_path_1e-16_ohm_m2": 51.1, "lowest_plasma_frequency_eV": 2.05, "highest_plasma_frequency_eV": 2.67, "resistivity_times_mean_free_path_along_best_axis_1e-16_ohm_m2": 42.5, "resistivity_times_mean_free_path_along_worst_axis_1e-16_ohm_m2": 66.3}, "structure": {"cell": {"a": 19.908, "b": 4.543, "c": 9.16, "beta": 103.53}, "sites": [["Sr", "2a", 0, 0, 0], ["Sr", "4i", 0.3325, 0, 0.6674], ["Ca", "4i", 0.3333, 0, 0.165], ["Y", "2c", 0, 0, 0.5], ["Te", "4i", 0.1611, 0, 0.589], ["Te", "4i", 0.1693, 0, 0.0764], ["Te", "4i", 0.4976, 0, 0.2626]], "relaxed_in": "r²SCAN+rVV10", "starting_structure": "a calculated one from the Alexandria database"}, "ground_state": {"method": "r²SCAN+rVV10", "program": "dft", "energy_above_hull_meV_per_atom": 22, "magnetic_order": "none"}, "notes_on_the_results": {"notes": ["The plasma frequency is 2.67 eV along b, 2.31 at 5° from c and 2.05 at 5° from the normal to the bc plane, with a root mean square of 2.36. On their own k-mesh, these sums have 0.23 states per eV and atom at the Fermi level.", "The resistivity times λ is 42.5 × 10⁻¹⁶ Ω m² along b, 49.9 at 6° from c and 66.3 at 6° from the normal to the bc plane, with a harmonic mean of 51.1.", "The remaining notes are on the crystal's structure and ground state.", "The ground state's Fermi level lies about 0.7 eV above a gap of about 1.6 eV, with 1 electron between them for every 12 atoms."]}, "run_times": {"this_property": ["r²SCAN+rVV10 single point with band energies, 5 runs (12 atoms, 135 k-points): from 16 s (bands at 58 k-points) to 32 s (bands at 384 k-points) on 16 vCPUs (AMD EPYC), summing to 2.3 min.", "BoltzTraP2, band interpolation and Boltzmann transport, 3 runs (12 atoms, 2 bands): from 2 s (58 irreducible k-points) to 3 s (384 irreducible k-points) on 4 vCPUs (AMD EPYC), summing to 8 s.", "Together these used 38 vCPU-minutes."]}}